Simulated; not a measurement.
{"formula": "BaPt2S3", "space_group": "P4_12_12", "property": "second-order optical susceptibility", "method": {"name": "the symmetry of the structure as r²SCAN relaxed it, within 0.03 Å", "program": "dft", "known_error": "It is exact for that structure, but the relaxation can lose a weak distortion, and can't find one that the starting structure's symmetry forbids."}, "notes": ["It is zero at low frequency, since the point group allows only d₁₄ = −d₂₅, which Kleinman's symmetry forbids there. At higher frequencies d₁₄ needn't be zero.", "The values leave out spin–orbit coupling.", "The remaining notes are on the crystal's structure and ground state.", "The gap in r²SCAN is typically 20 to 30% too narrow, by our tests."], "structure": {"cell": {"a": 6.815, "c": 12.387}, "sites": [["Ba", "4a", 0.1768, 0.1768, 0], ["Pt", "8b", 0.0062, 0.25, 0.3749], ["S", "4a", 0.7444, 0.7444, 0], ["S", "8b", 0.165, 0.256, 0.7461]], "relaxed_in": "r²SCAN", "starting_structure": "a measured one from the Crystallography Open Database"}, "values": {"powder_d_pm_per_V": 0.0, "largest_d_with_pump_and_harmonic_polarised_alike_pm_per_V": 0.0}, "ground_state": {"method": "r²SCAN", "program": "dft", "energy_above_hull_meV_per_atom": 0, "magnetic_order": "none"}}